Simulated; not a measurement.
{"formula": "ScTaO4", "space_group": "C2/c", "property": "Seebeck coefficient against doping and temperature", "of": {"carriers": "electrons"}, "method": {"name": "Boltzmann equation at a constant relaxation time, on HSE06's bands with spin–orbit coupling, as our own script fitted them to its levels and r²SCAN's", "program": "The DFT code and BoltzTraP2 26.3.1", "known_error": "In our only tests with gaps over 1 eV in r²SCAN, on three oxides and TiCoSb, whose gaps reach 2.2 eV, it fell short of all 14 measured coefficients, typically by a third."}, "notes": ["BoltzTraP2 interpolated the bands from 395 k-points that symmetry leaves distinct, and misses further points near the edges by about 1 meV.", "Each mass is that of one parabolic band with as many electrons and the same conductivity or Seebeck coefficient.", "The values without an axis are for grains of all orientations side by side. In so low a symmetry the axes are the conductivity's principal ones, which are found anew at each doping and temperature.", "While one sign of carrier conducts, the coefficient depends on how the relaxation time changes with energy, and not on its length. The second set of values has scattering in proportion to the density of states, which in doped crystals missed measurements by more, nearly always falling short, and sometimes had the wrong sign.", "Doping only moves the Fermi level in the static crystal's bands, which is crude at 10²¹ per cm³. Phonon drag and polarons are left out, and whether the crystal can be so doped or so heated isn't calculated.", "The remaining notes are on the crystal's structure and ground state.", "In a wide-gap oxide of Ti, V, Nb, Ta, Mo or W, the gap in r²SCAN is typically 0 to 15% below the measured edge of absorption, by our tests."], "structure": {"cell": {"a": 6.764, "b": 10.605, "c": 4.931, "beta": 131.73}, "sites": [["Sc", "4e", 0, 0.1337, 0.25], ["Ta", "4e", 0, 0.6047, 0.25], ["O", "8f", 0.1758, 0.2876, 0.67], ["O", "8f", 0.2486, 0.4665, 0.2367]], "relaxed_in": "r²SCAN", "starting_structure": "a calculated one from the Alexandria database"}, "values": {"net_doping_per_cm3": [1e+18, 1e+19, 1e+20, 1e+21], "seebeck_coefficient_microvolt_per_K": {"300 K": [-610, -413, -223, -91], "600 K": [-721, -523, -328, -157], "900 K": [-779, -581, -384, -196]}, "seebeck_coefficient_with_scattering_by_density_of_states_microvolt_per_K": {"300 K": [-546, -349, -161, -33], "600 K": [-641, -443, -249, -84], "900 K": [-702, -504, -308, -127]}, "seebeck_coefficient_by_axis_microvolt_per_K": {"best conducting": {"300 K": [-608, -411, -220, -91], "600 K": [-720, -522, -328, -158], "900 K": [-780, -582, -385, -198]}, "second": {"300 K": [-616, -418, -229, -95], "600 K": [-728, -530, -335, -160], "900 K": [-783, -584, -387, -198]}, "third": {"300 K": [-607, -409, -220, -81], "600 K": [-710, -512, -317, -142], "900 K": [-766, -568, -371, -184]}}, "conductivity_over_relaxation_time_1e18_per_ohm_m_s": {"300 K": [0.02, 0.2, 1.9, 16], "600 K": [0.017, 0.17, 1.6, 15], "900 K": [0.014, 0.14, 1.4, 12]}, "conductivity_over_relaxation_time_by_axis_1e18_per_ohm_m_s": {"best conducting": {"300 K": [0.031, 0.31, 3.0, 24], "600 K": [0.025, 0.25, 2.5, 22], "900 K": [0.021, 0.21, 2.1, 19]}, "second": {"300 K": [0.019, 0.19, 1.8, 17], "600 K": [0.017, 0.17, 1.6, 15], "900 K": [0.014, 0.14, 1.4, 13]}, "third": {"300 K": [0.0095, 0.095, 0.92, 7.5], "600 K": [0.0076, 0.076, 0.74, 6.3], "900 K": [0.006, 0.06, 0.59, 5.2]}}, "fermi_level_above_the_conduction_band_bottom_eV": {"300 K": [-0.12, -0.06, 0.01, 0.12], "600 K": [-0.3, -0.18, -0.06, 0.09], "900 K": [-0.51, -0.33, -0.15, 0.05]}, "conductivity_mass_in_electron_masses": {"300 K": [1.4, 1.4, 1.5, 1.7], "600 K": [1.7, 1.7, 1.7, 1.9], "900 K": [2.0, 2.0, 2.1, 2.3]}, "seebeck_mass_in_electron_masses": {"300 K": [2.5, 2.5, 2.5, 3.2], "600 K": [2.9, 2.9, 3.0, 3.2], "900 K": [3.0, 3.0, 3.1, 3.1]}, "highest_power_factor_over_relaxation_time_1e10_W_per_m_K2_s": {"300 K": 13, "600 K": 36, "900 K": 48}, "doping_at_that_power_factor_per_cm3": {"300 K": 1e+21, "600 K": 1e+21, "900 K": 1e+21}, "seebeck_coefficient_at_that_power_factor_microvolt_per_K": {"300 K": -91, "600 K": -157, "900 K": -196}, "with_a_coefficient_of_at_least_100_microvolt_per_K": {"highest_power_factor_over_relaxation_time_1e10_W_per_m_K2_s": {"300 K": 13}, "doping_at_that_power_factor_per_cm3": {"300 K": 8e+20}, "seebeck_coefficient_at_that_power_factor_microvolt_per_K": {"300 K": -100}}, "gap_of_these_bands_eV": 5.43}, "ground_state": {"method": "r²SCAN", "program": "dft", "energy_above_hull_meV_per_atom": 52, "magnetic_order": "none"}, "notes_on_the_results": {"notes": ["The bands are r²SCAN's, corrected by a fit to HSE06's own levels at 46 k-points. Near the edges the fit misses a point that is left out of it by about 3 meV, on average.", "The bands have a gap of 5.43 eV, against a gap of 4.27 eV in r²SCAN with spin–orbit coupling.", "Within 0.3 eV of their bottom, the conduction bands have minima at a point near k = (0.08, 0.01, 0.39) (2 valleys) and at the zone-boundary point k = (0, 1, 0) (one valley, 0.08 eV higher). Here k is in the reciprocal axes of the conventional cell. Valleys with a barrier of under 15 meV between them count as one.", "The highest power factor is sought among the dopings of 10¹⁷ to 10²¹ per cm³ that give the coefficient the carriers' own sign, and leave the Fermi level within 0.5 eV of the gap. At 300, 600 and 900 K it is still rising at one of those limits. At 300 K its coefficient is under 100 μV/K in size, so the carriers' own conduction of heat would leave a poor thermoelectric.", "The remaining notes are on the crystal's structure and ground state.", "The crystal lies 52 meV per atom above another structure of this formula, one from the Materials Project in space group P2/c."]}, "run_times": {"this_property": ["r²SCAN+SOC single point with band energies, 6 runs (12 atoms, 75 k-points): from 10 s (bands at 14 k-points) to 28 s (bands at 99 k-points) on 16 vCPUs (Intel Xeon), summing to 1.9 min.", "Gaussian-process model of a hybrid's correction to the bands, 3 runs: 3 to 4 s each on 4 vCPUs (Intel Xeon), summing to 10 s.", "HSE06+SOC single point with band energies, 2 runs (12 atoms, 36 k-points, light settings): 53 s (bands at 18 k-points) and 90 s (bands at 14 k-points) on 16 vCPUs (Intel Xeon).", "BoltzTraP2, band interpolation and Boltzmann transport (12 atoms, 12 bands, 395 irreducible k-points): 12 s on 4 vCPUs (Intel Xeon).", "BoltzTraP2, band interpolation and search for valleys (12 atoms, 12 bands, 395 irreducible k-points): 6 s on 4 vCPUs (Intel Xeon).", "Together these used 70 vCPU-minutes."]}}